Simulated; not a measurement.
{"formula": "Ag3Zn2Al2", "space_group": "P-1", "property": "orbital make-up of the electronic states", "method": {"name": "r²SCAN, with Löwdin's projections of the states", "program": "our DFT code", "known_error": "In our tests on 61 crystals, our DFT code and VASP agreed within 0.05 eV on a centre and 1 point on a share nine times in ten, but another choice of orbitals often changes a share by 10 to 60% of itself, and typically moves a centre by 0.1 eV, or by 0.3 for an early metal's d and 0.7 for a metal's p."}, "notes": ["Our DFT code projects the states on free atoms' orbitals, made orthogonal by Löwdin's method, and our own script averages over energy, so counts and shares are approximate.", "A shell's centre is the mean energy of the middle 80% of its filled states, over all its element's atoms, and its marks are the means around their 10% and 90% points. Its count includes its share of the bonds, so a formally empty shell has one too.", "In our tests against measurement (in arXiv:1505.05245 and arXiv:2007.11150), r²SCAN put the d states of Zn and Cd 1.6 to 3.2 eV too high.", "Energies are from the Fermi level, and states are counted down to −12 eV, or −17 for Zn 3d and Al 3p. A shell may have gaps between its marks, so its centre is a mean and needn't be a level. Weight in a distant band can pull a mark far out, and the centre too.", "Densities of states are of both spins, and are converged to about 5%, except beside narrow peaks and in dips. Those at the Fermi level are averaged over about 0.1 eV, so beside a steep edge they take in its tail.", "The remaining notes are on the crystal's structure and ground state.", "The crystal's structure is within 0.1 Å of space group C2/m."], "caution": "Some of these results are doubtful; see the notes after them.", "values": {"filled_shells": {"Ag 4d": {"electrons_per_atom": 9.8, "centre_eV": -5.5, "lower_mark_eV": -6.8, "upper_mark_eV": -4.2}, "Zn 3d": {"electrons_per_atom": 10.0, "centre_eV": -7.86, "lower_mark_eV": -8.2, "upper_mark_eV": -7.2}, "Al 3p": {"electrons_per_atom": 2.7, "centre_eV": -4.12, "lower_mark_eV": -8.3, "upper_mark_eV": -0.7}}, "states_at_the_fermi_level_per_eV_per_atom": 0.27, "mean_states_per_eV_per_atom_in_ranges_from_the_fermi_level": {"−1.5 to 0 eV": 0.29, "−0.3 to 0 eV": 0.28, "0 to 0.3 eV": 0.27, "0 to 1.5 eV": 0.27}, "shares_at_the_fermi_level_percent": {"Al 3p": 39, "Ag 4d": 7, "Zn 3d": 1, "the rest": 53}, "states_at_the_fermi_level_per_eV_per_atom_of_its_element": {"Ag 4d": 0.045, "Zn 3d": 0.009, "Al 3p": 0.36}}, "structure": {"cell": {"a": 2.98, "b": 6.171, "c": 6.722, "alpha": 111.15, "beta": 90.17, "gamma": 103.71}, "sites": [["Ag", "1a", 0, 0, 0], ["Ag", "2i", 0.2769, 0.5547, 0.842], ["Zn", "2i", 0.4336, 0.8648, 0.2892], ["Al", "2i", 0.1418, 0.2808, 0.4244]], "relaxed_in": "r²SCAN", "starting_structure": "a calculated one from the Alexandria database"}, "ground_state": {"method": "r²SCAN", "program": "our DFT code", "energy_above_hull_meV_per_atom": 30, "magnetic_order": "none"}, "notes_on_the_results": {"notes": ["Within 1.5 eV of the Fermi level the density of states, per eV and atom and averaged over about 0.1 eV, is highest (0.33) at +1.45 eV. Within 1.5 eV of the Fermi level it is lowest (0.23) at +0.50 eV.", "The rest of the states lies in shells that aren't named, such as most elements' outer s, or in no orbital, as between the atoms. At the Fermi level it is so large that the named shells are a poor description. Most metals' empty p shells aren't projected on, so their neighbours' counts and shares take in part of that weight."]}, "run_times": {"this_property": ["Our DFT code, r²SCAN single point with density of states (7 atoms, 504 k-points, 3,036-point k-mesh for the density of states): 44 s on 16 vCPUs (AMD EPYC)."]}}